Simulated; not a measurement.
{"material": "ZnO with Y on 12.5% of the cation sites and compensating vacancies on 6.25% of the cation sites, stress-free", "series": ["ZnO with 6 X on cation sites and 3 cation vacancies, in a cell of 48 formula units, stress-free: the element X changes", "ZnO with 2n Y on cation sites and n cation vacancies, in a cell of 48 formula units, stress-free: the number n changes"], "method": "Plane-wave PAW DFT in our DFT code, with static nuclei, in a neutral periodic cell of 48 formula units, Zn39Y6O48. Structures were searched with the learned potential PET-MAD, which also proposed the steps, and relaxed on r²SCAN+rVV10's forces at the k-point (¼, ¼, ¼). Values in r²SCAN, PBEsol and LDA are each relaxed again in that functional, on its own lattice, and HSE06's are single points on the r²SCAN+rVV10 structures. Energies, gaps and charges are taken on four k-points that include Γ, after a search for lower electronic states, which also tries spin in the main method, and in the others if the gap is narrow. A gap is between the last filled and the first empty level there, a defect's included. The smooth cutoff is centred at 570 eV, or 510 eV in HSE06. The cell's size and c/a are free, and it keeps its hexagonal shape. The cations are in one fixed quasi-random arrangement. Coordinations are Hoppe's effective ones, with their weighted bond lengths. The dopants' and vacancies' sites aren't searched again in the reversed state, so it can differ in energy. Uniform reversal is a climbing elastic band on which the columns of atoms along c are held in step. The atoms are otherwise free. A barrier is its top over the starting state. That top wasn't tested for a second unstable direction, so a lower way may lie beside it. The polarisation is half the charge that a reversal moves along c, by Berry phases. Those phases, and the images' and the reversed state's energies, are at (¼, ¼, ¼). The steepest slope is the field along c at which the band's own path would run downhill throughout. Nothing is relaxed in a field, so it only estimates the intrinsic coercive field. Real films switch by nuclei and moving walls, at lower fields. The free path holds no atoms, and its barrier depends on the cell's size. It was searched with PET-MAD, on which its way between the saddles rests. The other methods have only the saddle that is highest in the main one.", "known_errors": ["The checks against measurements give mean differences, for r²SCAN+rVV10 unless another method is named. Our marks were set beforehand. A value's is in brackets, and changes between compositions or stresses have to be within 50% of their size, with 80% going the right way.", "The polarisation, against the remanent one of AlScN, AlBN, AlYN, AlGdN, GaScN and ZnMgO films: 7% off on 15 values (mark 10%); the changes are 37% off; 6 of 6 go the right way. This met our marks.", "The steepest slope of a uniform reversal's energy against its polarisation, in stress-free cells, against alloy films' coercive fields: 4.0 times as large on 9 values (mark 50%). This missed our marks. In clamped AlScN it's 6 times. Films switch by nuclei and moving walls.", "That slope's relative changes, against those of coercive fields: the changes are 39% off; 12 of 14 go the right way. This met our marks.", "Barriers have no measured values. Other dopants weren't checked, nor the effects of vacancies.", "VASP's r²SCAN+rVV10 differs by 1% on 6 barriers (of 228 meV per formula unit on average).", "In undoped crystals, on 24 barriers (of 409 meV per formula unit on average), the differences from the RPA are 3% for r²SCAN+rVV10, 4% for r²SCAN, 8% for PBEsol, 4% for LDA and 2% for HSE06.", "The free path is searched twice, the second time harder, and the lower sound one is kept. ", "Our DFT code warns that the Berry phases' mesh is coarse, but 2×2×4 k-points changed 7 polarisations by 0.2% at most.", "Another quasi-random arrangement of the dopants changed 12 uniform barriers by 4% on average, and 19 meV per formula unit at most."], "doubts": ["Some of these results are doubtful; see the notes after them."], "starting_state": {"r²SCAN+rVV10": {"a_A": 3.247, "c_A": 5.223, "c_over_a": 1.609, "mean_u": 0.3772, "least_and_most_buckling_of_a_column_A": [0.52, 0.73], "volume_per_cation_site_A3": 23.85, "by_element": {"Zn": {"coordination": 3.9, "bond_A": 1.968, "bader_charge_e": 1.28}, "Y": {"coordination": 4.5, "bond_A": 2.203, "bader_charge_e": 2.19}, "O": {"coordination": 3.6, "bond_A": 1.986, "bader_charge_e": -1.31}}}, "gap_eV": {"r²SCAN+rVV10": 1.29, "HSE06": 2.52}}, "uniform_reversal": {"by the layered hexagonal structure": {"motion": "Each buckled layer flattens, and buckles the other way.", "barrier_meV_per_formula_unit": {"r²SCAN+rVV10": 112.9, "r²SCAN": 122.9, "PBEsol": 121.1, "LDA": 122.5, "HSE06": 133.2}, "polarisation_uC_per_cm2": {"r²SCAN+rVV10": 87.7, "r²SCAN": 87.1, "PBEsol": 88.0, "LDA": 90.4}, "steepest_slope_as_a_field_there_and_back_MV_per_cm": {"r²SCAN+rVV10": [15.7, 11.8], "r²SCAN": [16.6, 13.7], "PBEsol": [16.2, 13.6], "LDA": [16.8, 13.3]}, "reversed_state's_energy_meV_per_formula_unit": {"r²SCAN+rVV10": 31.6, "r²SCAN": 29.7, "PBEsol": 27.3, "LDA": 29.7}, "r²SCAN+rVV10": {"anions'_mean_travel_against_the_cations_A": 1.307, "effective_charge_of_an_anion_over_that_travel_e": -2.0, "images": {"charge_switched_uC_per_cm2": [0.0, 1.2, 5.6, 12.6, 22.3, 34.7, 49.8, 66.6, 85.6, 112.5, 133.3, 148.3, 159.1, 167.1, 172.6, 175.4], "energy_meV_per_formula_unit": [0.0, 2.0, 12.1, 27.4, 49.9, 75.6, 97.6, 110.1, 113.2, 107.8, 90.0, 66.9, 48.1, 37.2, 33.6, 31.6], "largest_force_left_eV_per_A": 0.05}}, "top": {"r²SCAN+rVV10": {"a_A": 3.448, "c_A": 4.461, "c_over_a": 1.294, "mean_u": 0.4999, "least_and_most_buckling_of_a_column_A": [-0.06, 0.07], "volume_per_cation_site_A3": 22.97, "by_element": {"Zn": {"coordination": 4.3, "bond_A": 2.02, "bader_charge_e": 1.3}, "Y": {"coordination": 4.9, "bond_A": 2.22, "bader_charge_e": 2.18}, "O": {"coordination": 4.0, "bond_A": 2.04, "bader_charge_e": -1.33}}}, "gap_eV": {"r²SCAN+rVV10": 1.58, "HSE06": 2.82}}}}, "lowest_free_path_found": {"search": "PET-MAD relaxed 10 paths, towards 1 reversed state. The one that was kept, by its r²SCAN+rVV10 top, began as the route by the layered hexagonal structure, taken by single columns. It has 19 high summits in PET-MAD, of which r²SCAN+rVV10 refined 2.", "barrier_meV_per_formula_unit": {"r²SCAN+rVV10": 63.7, "r²SCAN": 59.1, "PBEsol": 56.3, "LDA": 62.2, "HSE06": 54.7}, "r²SCAN+rVV10": {"barrier_eV_per_cell": 3.06, "barrier_over_the_lowest_uniform_one": 0.56, "columns_at_the_top": {"under a fifth of the way": 8, "on their way": 1, "over four fifths of the way": 15}}, "top": {"r²SCAN+rVV10": {"a_A": 3.273, "c_A": 5.235, "c_over_a": 1.599, "mean_u": 0.535, "least_and_most_buckling_of_a_column_A": [-0.69, 0.79], "volume_per_cation_site_A3": 24.28, "by_element": {"Zn": {"coordination": 3.9, "bond_A": 1.967, "bader_charge_e": 1.28}, "Y": {"coordination": 4.5, "bond_A": 2.202, "bader_charge_e": 2.19}, "O": {"coordination": 3.6, "bond_A": 1.984, "bader_charge_e": -1.31}}}, "gap_eV": {"r²SCAN+rVV10": 1.24, "HSE06": 2.45}}}, "changes": {"from": "ZnO, stress-free", "the barrier to uniform reversal by the layered hexagonal structure, in meV per formula unit": {"r²SCAN+rVV10": 5.3, "r²SCAN": 4.1, "PBEsol": -0.6, "LDA": -1.9, "HSE06": 2.0, "methods_agree_on_the_sign": "too close to tell"}, "the barrier on the lowest free path found, in meV per formula unit": {"r²SCAN+rVV10": -3.2, "r²SCAN": -2.8, "PBEsol": -3.5, "LDA": -5.0, "HSE06": -1.0, "methods_agree_on_the_sign": "too close to tell"}, "the polarisation that reverses by the layered hexagonal structure, in μC/cm²": {"r²SCAN+rVV10": 2.3, "r²SCAN": 2.2, "PBEsol": 2.4, "LDA": 2.1, "methods_agree_on_the_sign": "yes"}}, "r²SCAN+rVV10_structure_at_the_top_by_the_layered_hexagonal_structure": {"cell_A": [[10.345, 0.0, 0.0], [0.0, 11.945, 0.0], [0.0, 0.0, 8.923]], "fractional_positions": {"Zn": "0.0066 0.9839 0.9423; 0.1452 0.2564 0.9736; 0.9927 0.1340 0.2139; 0.9956 0.9850 0.4890; 0.1388 0.2525 0.4637; 0.9910 0.1542 0.7209; 0.1355 0.4126 0.7183; 0.9849 0.5168 0.9552; 0.1870 0.7517 0.9534; 0.0233 0.6825 0.2196; 0.1661 0.9119 0.2080; 0.9689 0.5208 0.4862; 0.1871 0.7576 0.4830; 0.0274 0.6861 0.7194; 0.3257 0.0104 0.9616; 0.4933 0.2461 0.9769; 0.3118 0.1796 0.2078; 0.4909 0.4118 0.2182; 0.4948 0.2513 0.4628; 0.3179 0.1797 0.7270; 0.2998 0.5047 0.9780; 0.5275 0.7168 0.9605; 0.3534 0.6712 0.2122; 0.4907 0.9010 0.2038; 0.5260 0.7261 0.4776; 0.6429 0.9844 0.9490; 0.8233 0.2260 0.9693; 0.6527 0.1538 0.2180; 0.6452 0.9825 0.4881; 0.8190 0.2235 0.4709; 0.6492 0.1554 0.7207; 0.8455 0.3941 0.7138; 0.6882 0.4678 0.9878; 0.8518 0.7590 0.9612; 0.8198 0.9268 0.2148; 0.6801 0.4706 0.4477; 0.8519 0.7593 0.4763; 0.7067 0.6481 0.7198; 0.8193 0.9198 0.7210", "Y": "0.3294 0.0123 0.4707; 0.4952 0.4327 0.7308; 0.2981 0.4994 0.4496; 0.3877 0.8361 0.7379; 0.9577 0.3730 0.2241; 0.7147 0.6431 0.2192", "O": "0.9954 0.9801 0.2124; 0.1337 0.2443 0.2167; 0.9901 0.1527 0.4703; 0.1114 0.4145 0.4481; 0.9857 0.9935 0.7177; 0.1473 0.2509 0.7183; 0.9943 0.1543 0.9640; 0.1379 0.4205 0.9815; 0.9271 0.5470 0.2223; 0.1871 0.7483 0.2177; 0.0178 0.6765 0.4799; 0.1607 0.9157 0.4470; 0.9841 0.5094 0.7178; 0.1978 0.7567 0.7178; 0.0155 0.6762 0.9568; 0.1750 0.9146 0.9813; 0.3392 0.0081 0.2144; 0.4885 0.2455 0.2198; 0.3161 0.1951 0.4644; 0.4975 0.4190 0.4658; 0.3367 0.0174 0.7198; 0.4915 0.2497 0.7173; 0.3186 0.1773 0.9725; 0.5005 0.4135 0.9686; 0.3365 0.5020 0.2119; 0.5288 0.7403 0.2165; 0.3477 0.6735 0.4503; 0.4849 0.8889 0.4833; 0.2997 0.4832 0.7126; 0.5323 0.7069 0.7227; 0.3484 0.6638 0.9747; 0.4799 0.8923 0.9598; 0.6474 0.9905 0.2175; 0.8285 0.2227 0.2204; 0.6461 0.1535 0.4672; 0.8427 0.3930 0.4666; 0.6524 0.9939 0.7190; 0.8200 0.2345 0.7180; 0.6509 0.1556 0.9701; 0.8563 0.3928 0.9827; 0.6652 0.4666 0.2176; 0.8610 0.7689 0.2211; 0.6959 0.6449 0.4697; 0.8195 0.9183 0.4682; 0.6937 0.4858 0.7277; 0.8497 0.7533 0.7159; 0.7010 0.6452 0.9692; 0.8213 0.9182 0.9658"}}, "notes_on_the_results": {"doubts": ["On the route by the layered hexagonal structure, in r²SCAN+rVV10, r²SCAN, PBEsol and LDA, an atom ends on another site than its own, as when it fills a vacancy. That hop is part of the route's energies and of the charge that it moves."]}, "run_times": ["one route's r²SCAN+rVV10 relaxations and elastic bands in our DFT code, with starts and steps from PET-MAD (93 atoms): 867 s on 8 vCPUs (AMD EPYC 9755).", "a search for paths with PET-MAD, and its r²SCAN+rVV10 saddles in our DFT code, 2 runs (93 atoms): 2,917 to 6,181 s each on 16 vCPUs (AMD EPYC 9755).", "r²SCAN+rVV10 single points in our DFT code, with a search for lower electronic states and Bader charges (93 atoms): 989 s on 8 vCPUs (AMD EPYC 9755).", "the phases, bands and saddle relaxed again in r²SCAN, in our DFT code, with steps from PET-MAD (93 atoms): 711 s on 8 vCPUs (AMD EPYC 9755).", "r²SCAN single points in our DFT code, with a search for lower electronic states (93 atoms): 510 s on 8 vCPUs (AMD EPYC 9755).", "the phases, bands and saddle relaxed again in PBEsol, in our DFT code, with steps from PET-MAD (93 atoms): 587 s on 8 vCPUs (AMD EPYC 9755).", "PBEsol single points in our DFT code, with a search for lower electronic states (93 atoms): 260 s on 8 vCPUs (AMD EPYC 9755).", "the phases, bands and saddle relaxed again in LDA, in our DFT code, with steps from PET-MAD (93 atoms): 480 s on 8 vCPUs (AMD EPYC 9755).", "LDA single points in our DFT code, with a search for lower electronic states (93 atoms): 89 s on 8 vCPUs (AMD EPYC 9755).", "HSE06 single points in our DFT code, with a search for lower electronic states (93 atoms): 42 s on one H100.", "r²SCAN+rVV10 single points in our DFT code, with a search for lower electronic states and Berry phases (93 atoms): 833 s on 8 vCPUs (AMD EPYC 9755).", "r²SCAN single points in our DFT code, with a search for lower electronic states and Berry phases (93 atoms): 793 s on 8 vCPUs (AMD EPYC 9755).", "PBEsol single points in our DFT code, with a search for lower electronic states and Berry phases (93 atoms): 207 s on 8 vCPUs (AMD EPYC 9755).", "LDA single points in our DFT code, with a search for lower electronic states and Berry phases (93 atoms): 175 s on 8 vCPUs (AMD EPYC 9755)."]}